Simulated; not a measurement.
{"formula": "Co2FeAl", "space_group": "Fm-3m", "property": "surface energy and work function", "of": {"face": "(1 1 0)", "termination": "Co2FeAl, with Co2FeAl at 2.00 Å beneath it as cut"}, "method": {"name": "r²SCAN on a slab", "program": "dft", "known_error": "In our r²SCAN tests on four faces of Fe and Ni, work functions were 0.25 to 1.0 eV too low, and Fe's mean surface energy matched measurement; other magnets' are untested."}, "notes": ["The slab was started in the crystal's magnetic order, and no other was tried at the face.", "The surface stress is rough: in our test on one face of a metal, it went from 0.8 to 1.9 N/m with the mesh and the thickness.", "The moments are sizes, for each element's outermost atoms, however deep those lie. Each is within a sphere whose radius is about 0.4 of its atom's shortest bond, so a change in that bond at the face changes the value by that alone.", "The cut breaks 17.7 Co–Al (2.45 Å), 17.7 Co–Co (2.83 Å), 17.7 Co–Fe (2.45 Å) and 17.7 Fe–Al (2.83 Å) bonds per nm², for the two new faces together.", "The slab is bare and stoichiometric. A learned potential (PET-OMat) chose its cut and starting positions, from which r²SCAN relaxed it. A reconstruction may have been missed, and no other thickness was tried.", "The remaining notes are on the crystal's structure and ground state.", "r²SCAN can give a metal moments that are too large, or that the real one lacks, and can choose the wrong order."], "values": {"surface_energy_J_per_m2": 2.53, "work_function_eV": 4.77, "tensile_surface_stress_averaged_over_directions_N_per_m": 1.4, "outer_atoms_move_out_from_slab_middle_A": {"Fe": -0.09, "Al": 0.05, "Co": 0.01}, "moment_within_spheres_of_topmost_atoms_μB": {"Fe": 3.03, "Co": 1.61}, "their_moment_within_spheres_in_the_crystal_μB": {"Fe": 2.93, "Co": 1.3}}, "structure": {"cell": {"a": 5.659}, "sites": [["Co", "8c", 0.25, 0.25, 0.25], ["Fe", "4a", 0, 0, 0], ["Al", "4b", 0.5, 0.5, 0.5]], "relaxed_in": "r²SCAN", "starting_structure": "a calculated one from the Materials Project", "slab": {"atoms": 24, "thickness_A": 12.0, "surface_cell": {"a": 4.0, "b": 5.66, "gamma": 90.0}}}, "ground_state": {"method": "r²SCAN", "program": "dft", "energy_above_hull_meV_per_atom": 0, "magnetic_order": "ferromagnetic"}, "run_times": {"this_property": ["The learned potential PET-OMat, first guess at the structure, which DFT may not use (4 atoms): 10 s on 4 vCPUs (AMD EPYC).", "The learned potential PET-OMat, screening and relaxations of candidate slabs, 3 runs (at most 96 atoms): from 32 s (1 face) to 60 s (7 faces) on 16 vCPUs (AMD EPYC), summing to 2.1 min.", "r²SCAN relaxation in a fixed cell, 5 runs (spin-polarised, cell with vacuum): from 90 s (16 atoms, 81 k-points, 4 steps) to 8.3 min (32 atoms, 54 k-points, 6 steps) on 16 vCPUs (AMD EPYC), summing to 26 min.", "r²SCAN single point, 6 runs (spin-polarised): from 69 s (16 atoms, 196 k-points, cell with vacuum) to 15 min (32 atoms, 112 k-points, cell with vacuum) on 16 vCPUs, summing to 25 min.", "r²SCAN single point, 3 runs (4 atoms, spin-polarised): from 62 s (4,508 k-points) to 2.2 min (4,620 k-points) on 4 vCPUs (AMD EPYC), summing to 4.3 min.", "r²SCAN relaxation in a fixed cell, with its SCF unconverged (16 atoms, 81 k-points, spin-polarised, cell with vacuum): 91 s on 16 vCPUs (AMD EPYC).", "Together these used 15 vCPU-hours.", "These runs were for 5 cuts of its faces together."]}}